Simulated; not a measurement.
{"compound": "Ru(C10H14)(acac)2", "formula": "C20H28O4Ru", "g_per_mol": 433.5, "ligands_with_charges_guessed_from_their_bond_lengths": {"C10H14": "CC1=CCC2C=CCC1C2, bound by 4 C", "acac": "CC(=O)C=C(C)[O-], bound by 2 O"}, "crystal": "The start is a measured structure (at 200 K, Hiroi et al., 2013, doi:10.1021/ol400963d; COD 1512071). As it's used here, it's in P2_1 and is made of molecules, with 6 C20H28O4Ru in a primitive cell.", "method": "Plane-wave PAW DFT in VASP 6.6.1, at 520 eV, without spin–orbit coupling. rev-vdW-DF2 relaxed the crystal, with its cell and in its starting symmetry unless a mode at Γ proved clearly unstable, and the free molecule. r²SCAN-D4, r²SCAN+rVV10 and, in all but the dearest crystals, PBE0-D4 are single points on those structures. The compound is taken to stay this crystal and to evaporate whole: melting, other crystal forms, the loss of a ligand and decomposition weren't calculated, so a value doesn't show that it can be sublimed. Each molecule is in a cube that keeps it over 9 Å from its images, with a dipole correction. The crystal's k-mesh is 2×1×1 for its energies, in a primitive cell of 8.0×16.4×21.2 Å, and repeats over at least 10.5 Å for its relaxation. PBE0's exact exchange is cut off at 7 Å in both phases. No larger or smaller molecule was tried in the vapour. Its vibrations weren't calculated, so it has no vapour pressure, and the crystal's stability is untested.", "known_errors": ["In a check against measurements, rev-vdW-DF2 met our marks for enthalpies and temperatures, but missed our mark for changes between like compounds. They're mostly halides, carbonyls, cyclopentadienyls and β-diketonates, with no amide or alkoxide. Some vibrations, single points and gases' shapes were redone after its first scores.", "On 69 measured crystals the enthalpy's mean error was 13% in rev-vdW-DF2, 13% in r²SCAN-D4, 19% in r²SCAN+rVV10 and 11% in PBE0-D4, with biases of +8%, +3%, +17% and +3%. Part of that is the measurements', as two of one compound differ by 13% on average, in the 39 that have several. In rev-vdW-DF2 the change between 92 like pairs was off by 14 kJ/mol (81% of its mean size), with the right sign in 40 of the 53 changes of 10 kJ/mol or more.", "On 29, the kelvins at which a measured pressure is reached were off by 8%, 12%, 8% and 12%, in that order of methods, and the pressures by a mean 1.0, 1.6, 1.0 and 1.7 powers of ten. For the 16 metal-organics, hypothetical packings included, log10 of the calculated pressure over the measured one averaged +1.2, +1.9, +0.1 and +2.4, and 9 M(acac)3's entropies of sublimation were 12 to 20% too high, which r²SCAN+rVV10's high enthalpies offset.", "Hypothetical packings were off by 24% in 25 enthalpies and 15% in 6 temperatures, in rev-vdW-DF2. The worst temperature, ZrBr4's, was off by -44%.", "A second DFT program, our DFT code, repeated 44 early crystals' static energies on the same structures. It differed by a mean 1.5% in r²SCAN+rVV10, but was always lower in rev-vdW-DF2: by 4 to 7% for compounds with carbon, and by up to 18% for halides.", "In small crystals, 680 eV (six tested) or finer grids (five) moved the static energies by 0.6% at most. Another 3 Å on the least vacuum and the mesh's least repeat (eleven) moved them by up to 0.3%, or 2% in SbI3. A larger cell for the vibrations moved six crystals' entropies by up to 1.6%, and their lowest optical modes by up to 7%, but in 39 whose first cell had forces of over 0.04 eV/Å it moved the entropy by up to 6%, and in 17 of those a low mode by 10 to 58%. ", "For a random 30 early molecules of over 35 atoms, a longer search of the gas's shapes, from another seed, gained at most 0.6 kJ/mol (0.3% of the static energy). "], "spin": {"net_unpaired_electrons": "0", "about": "No other spin of the crystal's own molecule was calculated."}, "sublimation": [{"change": "Ru(C10H14)(acac)2, crystal → Ru(C10H14)(acac)2, gas", "static_energy_kJ_per_mol": {"rev-vdW-DF2": 128.0, "r²SCAN-D4": 115.0, "r²SCAN+rVV10": 135.0, "PBE0-D4": 110.0, "range": "25.0 kJ/mol, 20% of their mean size"}, "enthalpy_at_298_K_kJ_per_mol_guessed_as_2RT_less": {"rev-vdW-DF2": 123.0, "r²SCAN-D4": 110.0, "r²SCAN+rVV10": 130.1, "PBE0-D4": 105.0, "range": "25.1 kJ/mol, 21% of their mean size"}}], "parts_of_the_first_static_energy_kJ_per_mol": {"parting_the_rigid_molecules_in_rev-vdW-DF2": 136.1, "their_relaxing_in_the_gas_in_rev-vdW-DF2": -8.1, "the_D4_term_of_r²SCAN-D4": 83.8, "the_D4_term_of_PBE0-D4": 133.5}, "in_rev-vdW-DF2": {"mean_bonds_Å": {"measured": {"Ru–O": 2.078, "Ru–C": 2.205}, "relaxed_crystal": {"Ru–O": 2.077, "Ru–C": 2.2}, "gas": {"Ru–O": 2.07, "Ru–C": 2.198}}, "crystal": {"density_g_per_cm3": 1.563, "short_contacts_between_molecules_Å": {"C···H": 2.47, "H···H": 2.07, "C···C": 3.35}, "space_group": "P2_1", "hall_symbol": "P 2yb", "cell_Å_and_degrees": [16.411, 7.968, 21.197, 90.0, 94.321, 90.0], "fractional_sites": "Ru 0.2306 0.4400 0.5004; Ru 0.6008 0.8222 0.7997; Ru 0.1544 0.8285 0.8663; O 0.1286 0.3346 0.5358; O 0.1900 0.6787 0.5245; O 0.1635 0.5148 0.4182; O 0.2333 0.1972 0.4644; O 0.5131 0.6396 0.7767; O 0.5846 0.7850 0.8950; O 0.6710 0.6075 0.7955; O 0.7042 0.9450 0.8413; O 0.2042 0.9518 0.9463; O 0.2015 0.6033 0.9005; O 0.0647 0.7944 0.9292; O 0.0918 0.6590 0.8062; C 0.0664 0.5880 0.5691; C 0.1620 0.2525 0.3631; C 0.0726 0.4131 0.5631; C 0.1213 0.7075 0.5484; C 0.1477 0.4258 0.3683; C 0.2016 0.1504 0.4098; C 0.0097 0.3021 0.5902; C 0.1005 0.8906 0.5556; C 0.1143 0.5212 0.3106; C 0.2141 0.9667 0.3959; C 0.2967 0.1423 0.5881; C 0.4517 0.4865 0.5565; C 0.3948 0.3113 0.4682; C 0.3346 0.6231 0.6013; C 0.3889 0.6281 0.5456; C 0.4068 0.3212 0.5407; C 0.3390 0.4542 0.4471; C 0.3356 0.6001 0.4841; C 0.2888 0.4582 0.5965; C 0.3227 0.3153 0.5688; C 0.4676 0.6054 0.8811; C 0.8021 0.7278 0.8250; C 0.4681 0.5697 0.8164; C 0.5248 0.7052 0.9169; C 0.7490 0.5979 0.8035; C 0.7776 0.8858 0.8454; C 0.4124 0.4344 0.7882; C 0.5183 0.7175 0.9874; C 0.7841 0.4281 0.7904; C 0.8418 0.0042 0.8745; C 0.5842 0.1802 0.8582; C 0.5274 0.1435 0.6796; C 0.6690 0.0950 0.7217; C 0.4425 0.9417 0.7335; C 0.5017 0.9586 0.6812; C 0.5876 0.1739 0.7374; C 0.6549 0.9086 0.7146; C 0.5762 0.8459 0.6972; C 0.4915 0.9790 0.7951; C 0.5589 0.0897 0.7975; C 0.2679 0.7096 0.9968; C 0.0041 0.5475 0.8822; C 0.2464 0.8797 0.9923; C 0.2440 0.5825 0.9533; C 0.0158 0.6685 0.9304; C 0.0392 0.5523 0.8238; C 0.2736 0.9967 0.0455; C 0.2688 0.4044 0.9688; C 0.9674 0.6586 0.9879; C 0.0130 0.4267 0.7729; C 0.2375 0.6729 0.7516; C 0.2125 0.1515 0.7490; C 0.0923 0.9648 0.7388; C 0.2881 0.0777 0.8494; C 0.2125 0.1730 0.8209; C 0.1851 0.9713 0.7338; C 0.0780 0.0012 0.8071; C 0.1351 0.0954 0.8452; C 0.2739 0.8938 0.8351; C 0.2256 0.8430 0.7805; H 0.0123 0.6367 0.5900; H 0.1428 0.1933 0.3179; H 0.0395 0.2309 0.6302; H 0.9857 0.2095 0.5549; H 0.9587 0.3748 0.6070; H 0.1265 0.9684 0.5193; H 0.1269 0.9360 0.6019; H 0.0339 0.9096 0.5542; H 0.0836 0.4381 0.2748; H 0.1657 0.5831 0.2892; H 0.0722 0.6200 0.3239; H 0.2017 0.8881 0.4368; H 0.2789 0.9468 0.3866; H 0.1758 0.9245 0.3541; H 0.2333 0.1422 0.6017; H 0.3372 0.0997 0.6290; H 0.3012 0.0500 0.5498; H 0.5030 0.5004 0.5260; H 0.4779 0.4894 0.6062; H 0.4544 0.3229 0.4474; H 0.3684 0.1901 0.4523; H 0.3732 0.6315 0.6465; H 0.2919 0.7298 0.5999; H 0.4193 0.7515 0.5433; H 0.4432 0.2129 0.5592; H 0.3177 0.4592 0.3971; H 0.3085 0.7134 0.4622; H 0.2419 0.4373 0.6301; H 0.4213 0.5425 0.9069; H 0.8671 0.6983 0.8314; H 0.4463 0.3152 0.7872; H 0.3910 0.4658 0.7392; H 0.3597 0.4148 0.8164; H 0.5431 0.8378 0.0054; H 0.5538 0.6159 0.0121; H 0.4544 0.7051 0.9992; H 0.7642 0.3890 0.7419; H 0.7598 0.3351 0.8227; H 0.8510 0.4276 0.7968; H 0.8198 0.0659 0.9166; H 0.8533 0.1043 0.8402; H 0.8999 0.9396 0.8874; H 0.5702 0.1052 0.8996; H 0.5524 0.3021 0.8600; H 0.6502 0.2061 0.8617; H 0.5574 0.1738 0.6361; H 0.4728 0.2245 0.6803; H 0.6896 0.1512 0.6777; H 0.7170 0.1189 0.7595; H 0.3912 0.0315 0.7254; H 0.4153 0.8157 0.7341; H 0.4715 0.9195 0.6352; H 0.5956 0.3098 0.7467; H 0.7080 0.8291 0.7074; H 0.5705 0.7161 0.6803; H 0.4608 0.9601 0.8389; H 0.3041 0.6705 0.0395; H 0.9614 0.4455 0.8898; H 0.3113 0.9341 0.0834; H 0.2199 0.0536 0.0653; H 0.3090 0.1015 0.0275; H 0.3117 0.3596 0.9347; H 0.2151 0.3211 0.9633; H 0.2984 0.3926 0.0169; H 0.9215 0.7603 0.9863; H 0.9361 0.5378 0.9924; H 0.0085 0.6799 0.0308; H 0.9814 0.3180 0.7916; H 0.0670 0.3831 0.7498; H 0.9722 0.4889 0.7361; H 0.2515 0.5765 0.7878; H 0.2886 0.6805 0.7207; H 0.1829 0.6328 0.7221; H 0.1707 0.2406 0.7230; H 0.2743 0.1768 0.7339; H 0.0617 0.0592 0.7069; H 0.0670 0.8412 0.7244; H 0.3436 0.1228 0.8281; H 0.2977 0.0978 0.9007; H 0.2152 0.3069 0.8344; H 0.2004 0.9355 0.6858; H 0.0154 0.9899 0.8215; H 0.1158 0.1493 0.8892; H 0.3190 0.8043 0.8564"}, "gas": {"Ru(C10H14)(acac)2": {"search": "The learned potential OrbMol-v2 relaxed 16 shaken starts, with any groups turned, and no other isomer tried. DFT relaxed the shape that it has in the crystal's start, and the potential's lowest. They ended within 0.3 kJ/mol.", "ligand_atoms_at_bonding_distance": "Ru has 4 C and 4 O", "dipole_D": 1.6, "structure_Å": "Ru 0.063 0.145 -0.038; O -0.641 -1.436 1.085; O -1.299 1.411 0.891; O -1.625 -0.056 -1.211; O 0.904 -1.480 -1.011; C -2.429 -0.284 2.178; C -1.031 -2.093 -2.308; C -1.641 -1.411 1.887; C -2.240 1.010 1.669; C -1.888 -1.019 -2.015; C 0.265 -2.266 -1.803; C -1.956 -2.735 2.538; C -3.212 2.101 2.047; C -3.247 -0.942 -2.666; C 1.061 -3.485 -2.206; C 2.656 -1.216 1.133; C 3.024 2.429 0.025; C 2.524 0.708 -1.667; C 1.201 2.339 1.675; C 1.563 2.823 0.264; C 3.048 0.919 -0.237; C 1.087 1.170 -1.675; C 0.643 2.132 -0.750; C 1.274 0.831 1.641; C 2.151 0.156 0.763; H -3.269 -0.428 2.856; H -1.401 -2.855 -2.993; H -1.098 -3.057 3.149; H -2.101 -3.499 1.758; H -2.849 -2.686 3.172; H -3.710 2.471 1.137; H -2.664 2.950 2.484; H -3.972 1.754 2.758; H -3.446 -1.801 -3.319; H -3.320 -0.015 -3.256; H -4.022 -0.889 -1.885; H 1.309 -4.068 -1.305; H 2.013 -3.172 -2.662; H 0.514 -4.124 -2.910; H 1.910 -1.780 1.711; H 3.569 -1.107 1.748; H 2.918 -1.807 0.243; H 3.452 2.959 -0.843; H 3.629 2.698 0.907; H 3.134 1.291 -2.385; H 2.589 -0.348 -1.966; H 1.913 2.751 2.417; H 0.195 2.672 1.966; H 1.432 3.916 0.186; H 4.075 0.524 -0.150; H 0.499 0.998 -2.585; H -0.310 2.635 -0.939; H 0.950 0.293 2.543"}}}, "run_times": ["r²SCAN single point on a molecule, to choose its spin, in VASP (53 atoms): 93 s on 16 vCPUs (AMD EPYC).", "rev-vdW-DF2 relaxation of a crystal and its cell in VASP, 2 runs (318 atoms): 7,554 to 10,872 s each on 32 vCPUs (AMD EPYC, Intel Xeon).", "single points on a crystal, up to r²SCAN+rVV10, in VASP (318 atoms): 3,508 s on 32 vCPUs (Intel Xeon).", "single points on a crystal, up to PBE0, in VASP (318 atoms): 12,037 s on 32 vCPUs (AMD EPYC).", "rev-vdW-DF2 single point on a molecule in its crystal's shape, in VASP, 3 runs (53 atoms): 185 to 498 s each on 16 vCPUs (AMD EPYC, Intel Xeon).", "a search of a molecule's shapes, with the learned potential OrbMol-v2 (53 atoms): 67 s on 8 vCPUs (Intel Xeon).", "rev-vdW-DF2 relaxation of a molecule in VASP, 2 runs (53 atoms): 939 to 2,152 s each on 16 vCPUs (AMD EPYC).", "single points on a molecule, up to r²SCAN+rVV10, in VASP (53 atoms): 839 s on 16 vCPUs (AMD EPYC).", "single points on a molecule, up to PBE0, in VASP (53 atoms): 1,085 s on 16 vCPUs (Intel Xeon)."]}